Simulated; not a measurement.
{"formula": "UVF6", "space_group": "Fm-3m", "property": "effective masses", "method": {"name": "r²SCAN+U without spin–orbit coupling or phonons, as the bare bands' conductivity masses, averaged over each edge's carriers at 300 K", "program": "The DFT code and BoltzTraP2 26.3.1"}, "notes": ["The distance to the next band is the least at one k-point, among the states within 0.1 eV of the edge.", "The masses are averaged over magnetic domains.", "A density-of-states mass is that of one band with both spins which would hold as many carriers.", "The moments are held in their order, which a real crystal may have lost at 300 K. Another order, even of nearly the same energy, can halve or double a heavy mass.", "These masses can depend strongly on the U, and with the same U two codes differed by a quarter in one of our tests. Real carriers in such a crystal may hop as small polarons, which are left out.", "In reality an actinide's 5f bands are much changed by spin–orbit coupling and by correlation, which are left out, so the figures for any edge that is made of them are only a rough guide.", "Coordinates of k are in the reciprocal axes of the conventional cell.", "The remaining notes are on the crystal's structure and ground state.", "The ground state's moments on uranium are the spins alone, without the orbital moments that spin–orbit coupling brings. The real moments on uranium, and their order, may be quite different, or they may vanish.", "An order of f orbitals can distort a crystal far more here than it really does.", "In our tests on five chlorides and bromides, the gap in r²SCAN with a U was up to 1.5 eV too narrow. We have tested no fluoride, whose gap may be several eV too narrow.", "r²SCAN+U can choose the wrong magnetic order, or give one to a crystal that really has none."], "caution": "Some of these results are doubtful; see the notes after them.", "values": {"electron_mass_mₑ": 24, "electron_density_of_states_mass_mₑ": 20, "effective_density_of_conduction_states_at_300_K_per_cm3": 2.2e+21, "conduction_bottom_at": "near k = (0.53, 0.53, 0.16)", "distance_to_the_next_conduction_band_of_its_spin_eV": 0.0, "distance_to_the_conduction_bottom_of_the_other_spin_eV": 0.77, "hole_mass_mₑ": 13, "hole_density_of_states_mass_mₑ": 14, "effective_density_of_valence_states_at_300_K_per_cm3": 1.4e+21, "valence_top_at": "L", "distance_to_the_next_valence_band_of_its_spin_eV": 0.0, "distance_to_the_valence_top_of_the_other_spin_eV": "over 3"}, "structure": {"cell": {"a": 8.515}, "sites": [["U", "4a", 0, 0, 0], ["V", "4b", 0.5, 0.5, 0.5], ["F", "24e", 0.2577, 0, 0]], "relaxed_in": "r²SCAN+U (U = 1 eV on uranium and 1 eV on V)", "starting_structure": "a calculated one from the Alexandria database"}, "ground_state": {"method": "r²SCAN+U", "program": "dft", "energy_above_hull_meV_per_atom": 53, "magnetic_order": "ferromagnetic"}, "notes_on_the_results": {"notes": ["The conduction band comes within 0.02 eV of its bottom at L too.", "Holes, whose edge lies at L: 13.1 mₑ in all directions. Their density-of-states mass, that of one band with both spins which would hold as many carriers as all their valleys do, is 14.4 mₑ. At the edge's own wavevector, the next band of its spin lies 0.12 eV lower. Among the states within 0.1 eV of the edge, that vertical distance falls to zero. The other spin's edge lies about 5.39 eV lower.", "HSE06 puts the conduction bottom at X, so the electrons' masses may differ from these.", "The gap of these bands, 0.87 eV, is well under HSE06's, 2.08, so their edges may be other states than the real ones, or have other shapes.", "The remaining notes are on the crystal's structure and ground state.", "An order of the f orbitals strains the crystal by up to 1.7% and shifts atoms by up to 0.02 Å, which is averaged out in the structure that is given."], "on_the_method": {"known_error": "We have no test on magnets or on bands as narrow as its electrons' and holes', whose masses depend strongly on the functional and the U, and whose real carriers often hop as small polarons."}}, "run_times": {"this_property": ["r²SCAN+U single point with band energies, 4 runs (8 atoms, 320 k-points, spin-polarised): from 13 s (bands at 44 k-points) to 46 s (bands at 320 k-points) on 16 vCPUs (Intel Xeon), summing to 1.9 min.", "r²SCAN+U single point with band energies (8 atoms, 320 k-points, bands at 1 k-point, spin-polarised): 36 s on 4 vCPUs (Intel Xeon).", "BoltzTraP2, band interpolation and Boltzmann transport (8 atoms, 7 bands, 269 irreducible k-points): 9 s on 4 vCPUs (AMD EPYC).", "Together these used 33 vCPU-minutes."]}}